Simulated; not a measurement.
{"material": "amorphous SiO₂/largely crystalline HfO₂ with an oxide layer of 75% Th and 25% Sr", "family": "dipole layers between amorphous silica and largely crystalline hafnia", "design": {"dopant": "Sr", "codopant": "Th", "share": 75}, "added_cations_1e14_per_cm2": {"Sr": 1.81, "Th": 5.44}, "method": "Learned potentials made this structure. NEP89 quenched the two films, and PET-MAD relaxed them, and then, with every mass set to 25 u, melted the middle of the stack at 5000 K, held it at 3200 K for 4.5 ps, cooled it to 1400 K in 9 ps and then to 100 K, and relaxed it. r²SCAN at 500 eV (PAW, Γ point, dipole correction) then relaxed it for up to 12 steps, towards 0.12 eV/Å. Atoms tagged 0 stayed where the potentials put them, and those tagged 2 moved as one body. The undoped stacks' and crystalline oxides' values were calculated beforehand in the DFT code, with the same PAW files. A threshold shift is the vacuum step of a blank, which is the same stack with a layer of HfO₂, less this stack's.", "check_against_measurements": "This method missed its check: for six elements, differences between mean shifts were 0.32 V off, where 0.25 was allowed and predicting no change gives 0.44. That supports a large change's direction, and not its size. The other quantities are unchecked. Measured with Sr alone, in other stacks: the most negative of five caps of unknown dose (Kirsch et al., Applied Physics Letters, 2008), whose shifts were 0.25 to 0.6 V in size (Sivasubramani et al., VLSI Symposium 2007). No measured shift was compared for Th.", "limits": "There is no silicon channel, gate metal or fixed charge, and the layer was put at the interface by hand. The potentials have no explicit long-range electrostatics. PET-MAD's energies favour large dipoles more than r²SCAN's do, so it probably exaggerates differences between layers. The slab's free faces can set its gap. The melt's height is fixed by an assumed volume for each oxide, which the added thickness mostly repeats.", "note": "This is one small glass. Its step scatters from glass to glass by 0.6 to 1.2 V, depending on the layer, so only the mean of many is a prediction. A state's shares are as the DFT code divides it among the atoms, and another division would give other shares.", "zero_of_the_shifts": "The blank only adds HfO₂ to HfO₂, which should shift nothing, yet its vacuum step lies 0.26 ± 0.05 V from that of the stack with no layer, for an unknown cause. So the zero of these shifts is unsure by about that much, and those from the blank were mostly more negative than the measured ones.", "threshold_shift_of_all_cells_V": {"mean": -0.555, "standard_error": 0.072, "cells": 128, "mean_from_the_stack_with_no_layer": -0.291}, "r2SCAN": {"vacuum_step_hafnia_less_silica_eV": -0.186, "slab_gap_eV": 4.254, "highest_filled_state_shares": {"O": 0.95, "Si": 0.0, "Hf": 0.03, "Th": 0.01, "Sr": 0.01}, "lowest_empty_state_shares": {"O": 0.59, "Si": 0.16, "Hf": 0.04, "Th": 0.2, "Sr": 0.02}, "threshold_shift_V": -1.231, "largest_force_left_eV_per_angstrom": 0.111, "dopants": {"Sr": {"effective_coordination_number": 6.39, "oxygen_bond_angstrom": 2.559, "share_of_its_oxygens_on_Si": 0.62, "share_of_its_oxygens_on_Hf": 0.38}, "Th": {"effective_coordination_number": 5.4, "oxygen_bond_angstrom": 2.316, "share_of_its_oxygens_on_Si": 0.29, "share_of_its_oxygens_on_Hf": 0.68}}, "Si_O_Si_bridges": 44, "oxygens_on_one_Si": 8, "O_O_bonds": 0}, "structure_from_the_learned_potentials": {"cell_angstrom": [10.5, 10.5, 30.0], "elements": "O O O O O O Si O O O O O Si Si O O Si O O Si O O Si Si O O O Si O Si Si O O O O O Si O O O Si O O Si Si Si O Si Si Si Si Si O O Si Si O O O O O Si O O Si O O O O O O O Hf O Hf Hf O Hf Hf Hf O Hf O O O O O O O Hf Hf O Hf Hf O O O O Hf O O O Hf O O O O Hf O O O O O Hf O O O Hf Hf Hf O Hf O O O Hf Hf O O O O O O O O O O Hf Hf O O O Hf O O O O O Th Th O Th O Th O O O O O Sr Sr O Th O Th O", "tags": "1101110100001111010000111111010101100110101000101111100111111001100000012111212122221221212121112122112121121112211121111222212211221222212111221111111111111111111111", "positions_angstrom": [[8.095, 4.38, 11.286], [2.891, 0.801, 12.945], [5.738, 10.232, 6.476], [9.468, 4.403, 13.511], [1.493, 7.33, 12.236], [4.553, 1.035, 10.846], [6.43, 6.566, 7.704], [9.738, 6.285, 11.502], [1.25, 0.537, 7.589], [0.655, 1.933, 5.469], [3.642, 8.702, 6.914], [6.142, 5.999, 9.226], [4.701, 4.158, 11.906], [5.029, 6.67, 10.225], [10.066, 1.329, 9.29], [4.799, 9.72, 12.74], [0.728, 7.141, 8.105], [2.398, 2.123, 9.385], [9.621, 7.134, 5.558], [8.644, 1.46, 8.443], [10.139, 5.967, 7.863], [3.02, 0.403, 5.796], [1.742, 3.55, 12.052], [0.242, 4.53, 14.54], [1.598, 10.36, 17.058], [7.826, 1.894, 12.082], [9.81, 8.174, 13.522], [0.781, 6.375, 11.087], [0.461, 9.756, 5.363], [5.714, 8.398, 12.797], [0.999, 1.764, 8.626], [4.298, 5.53, 11.104], [2.16, 6.698, 7.453], [0.677, 9.961, 12.465], [5.814, 3.358, 11.064], [4.944, 6.432, 6.99], [1.363, 0.512, 5.973], [7.74, 2.423, 9.438], [9.644, 9.843, 16.97], [7.773, 0.113, 8.217], [3.387, 0.86, 9.727], [8.379, 9.39, 6.047], [4.97, 4.506, 13.446], [7.14, 9.61, 7.104], [4.124, 10.233, 6.854], [3.674, 7.267, 7.625], [5.352, 1.611, 13.513], [10.28, 2.947, 6.454], [0.845, 8.523, 13.207], [8.251, 7.887, 13.714], [1.636, 0.606, 11.907], [7.386, 2.956, 10.936], [0.964, 7.175, 9.711], [0.056, 8.493, 7.51], [9.87, 8.713, 6.057], [4.471, 0.779, 12.458], [0.996, 2.112, 11.778], [1.709, 8.548, 14.55], [3.318, 3.289, 11.85], [7.28, 8.972, 12.949], [7.841, 6.405, 13.18], [9.252, 5.818, 6.506], [8.962, 2.128, 6.992], [5.62, 7.69, 11.333], [8.769, 5.329, 12.375], [9.746, 4.379, 5.862], [3.961, 7.389, 9.22], [6.796, 8.162, 7.767], [7.65, 5.815, 6.912], [4.055, 0.388, 8.347], [0.745, 3.134, 7.769], [2.25, 10.465, 10.524], [5.186, 6.643, 23.106], [9.776, 4.264, 19.43], [5.29, 0.035, 18.136], [0.052, 2.574, 20.304], [5.185, 2.759, 24.58], [6.895, 7.954, 20.436], [3.435, 4.055, 24.21], [3.568, 7.884, 20.386], [1.686, 2.759, 24.582], [6.937, 9.306, 24.207], [10.436, 0.276, 22.821], [6.935, 2.805, 22.625], [5.248, 6.769, 21.02], [5.188, 8.011, 24.578], [5.185, 10.451, 24.632], [2.103, 9.242, 19.913], [3.434, 2.804, 22.625], [2.178, 3.794, 17.14], [3.436, 9.305, 24.207], [8.668, 1.955, 20.922], [6.933, 4.055, 24.21], [3.496, 2.786, 20.391], [5.128, 1.58, 21.056], [0.565, 6.051, 14.926], [3.436, 0.277, 22.818], [3.646, 6.555, 18.951], [8.684, 6.641, 23.108], [10.439, 8.056, 22.621], [10.453, 7.447, 18.743], [9.088, 1.929, 17.434], [10.436, 9.303, 24.209], [8.681, 6.229, 16.805], [3.437, 5.528, 22.82], [5.128, 9.141, 19.832], [9.824, 1.066, 14.641], [1.685, 6.641, 23.105], [10.342, 0.448, 19.528], [7.331, 2.965, 15.302], [5.134, 1.238, 16.465], [8.686, 8.01, 24.578], [8.685, 10.452, 24.637], [6.756, 2.63, 20.496], [5.066, 4.053, 20.633], [7.034, 9.54, 17.565], [10.436, 2.803, 22.628], [1.877, 0.433, 18.916], [8.488, 0.211, 18.408], [0.292, 1.366, 16.365], [1.084, 2.347, 18.34], [5.187, 1.392, 23.107], [3.437, 8.054, 22.623], [1.685, 5.201, 24.633], [5.185, 5.201, 24.634], [5.206, 5.257, 19.005], [1.686, 1.391, 23.109], [8.687, 2.76, 24.582], [8.186, 9.477, 20.038], [6.582, 6.878, 18.757], [8.682, 5.201, 24.636], [6.934, 5.527, 22.82], [1.617, 6.887, 20.961], [6.939, 8.056, 22.622], [1.685, 8.009, 24.576], [6.938, 0.279, 22.819], [1.686, 10.45, 24.635], [0.775, 5.614, 19.543], [10.435, 4.055, 24.211], [6.774, 1.283, 18.922], [7.036, 4.06, 19.113], [8.663, 7.032, 20.999], [8.688, 1.392, 23.11], [10.433, 5.527, 22.822], [4.595, 8.979, 16.941], [1.725, 4.023, 20.391], [5.294, 7.599, 14.129], [1.332, 4.835, 11.119], [10.318, 8.742, 20.518], [8.32, 4.132, 17.303], [3.336, 4.702, 15.812], [10.317, 7.691, 16.489], [8.058, 8.186, 15.276], [7.785, 1.183, 14.115], [1.2, 5.469, 17.648], [3.759, 3.77, 18.429], [1.78, 1.518, 20.925], [5.931, 5.05, 16.911], [1.51, 4.039, 13.584], [3.32, 10.336, 15.341], [3.097, 6.293, 14.08], [2.194, 2.143, 15.906], [5.031, 3.29, 15.479], [0.025, 3.624, 15.874], [6.275, 7.556, 16.598], [3.708, 1.167, 18.976]]}, "structure_after_r2SCAN": {"cell_angstrom": [10.5, 10.5, 30.0], "elements": "O O O O O O Si O O O O O Si Si O O Si O O Si O O Si Si O O O Si O Si Si O O O O O Si O O O Si O O Si Si Si O Si Si Si Si Si O O Si Si O O O O O Si O O Si O O O O O O O Hf O Hf Hf O Hf Hf Hf O Hf O O O O O O O Hf Hf O Hf Hf O O O O Hf O O O Hf O O O O Hf O O O O O Hf O O O Hf Hf Hf O Hf O O O Hf Hf O O O O O O O O O O Hf Hf O O O Hf O O O O O Th Th O Th O Th O O O O O Sr Sr O Th O Th O", "tags": "1101110100001111010000111111010101100110101000101111100111111001100000012111212122221221212121112122112121121112211121111222212211221222212111221111111111111111111111", "positions_angstrom": [[7.99, 4.326, 11.2], [2.839, 0.73, 12.896], [5.738, 10.232, 6.476], [9.382, 4.3, 13.403], [1.462, 7.169, 12.208], [4.541, 0.913, 10.836], [6.43, 6.566, 7.704], [9.703, 6.167, 11.386], [1.25, 0.537, 7.589], [0.655, 1.933, 5.469], [3.642, 8.702, 6.914], [6.142, 5.999, 9.226], [4.653, 4.067, 11.855], [4.998, 6.615, 10.214], [10.062, 1.326, 9.278], [4.664, 9.578, 12.754], [0.728, 7.141, 8.105], [2.402, 2.101, 9.376], [9.621, 7.134, 5.558], [8.644, 1.46, 8.443], [10.139, 5.967, 7.863], [3.02, 0.403, 5.796], [1.691, 3.447, 11.961], [0.149, 4.366, 14.445], [1.464, 9.989, 16.954], [7.78, 1.796, 11.95], [9.732, 8.083, 13.357], [0.757, 6.26, 11.026], [0.461, 9.756, 5.363], [5.63, 8.292, 12.782], [0.999, 1.764, 8.626], [4.27, 5.454, 11.058], [2.16, 6.698, 7.453], [0.683, 9.818, 12.378], [5.737, 3.26, 10.978], [4.944, 6.432, 6.99], [1.363, 0.512, 5.973], [7.704, 2.433, 9.356], [9.505, 9.687, 16.812], [7.773, 0.113, 8.217], [3.37, 0.822, 9.722], [8.379, 9.39, 6.047], [4.94, 4.38, 13.394], [7.14, 9.61, 7.104], [4.124, 10.233, 6.854], [3.674, 7.267, 7.625], [5.332, 1.476, 13.448], [10.28, 2.947, 6.454], [0.795, 8.383, 13.131], [8.189, 7.792, 13.62], [1.596, 0.509, 11.854], [7.314, 2.891, 10.867], [0.961, 7.147, 9.702], [0.056, 8.493, 7.51], [9.87, 8.713, 6.057], [4.418, 0.649, 12.437], [0.944, 2.005, 11.7], [1.604, 8.375, 14.501], [3.269, 3.204, 11.787], [7.182, 8.906, 12.931], [7.77, 6.334, 13.042], [9.252, 5.818, 6.506], [8.962, 2.128, 6.992], [5.588, 7.642, 11.302], [8.712, 5.247, 12.272], [9.746, 4.379, 5.862], [3.961, 7.389, 9.22], [6.796, 8.162, 7.767], [7.65, 5.815, 6.912], [4.055, 0.388, 8.347], [0.745, 3.134, 7.769], [2.221, 10.407, 10.457], [5.09, 6.285, 22.958], [9.679, 3.968, 19.336], [5.194, -0.26, 18.003], [-0.047, 2.252, 20.161], [5.089, 2.401, 24.432], [6.802, 7.644, 20.307], [3.339, 3.697, 24.062], [3.484, 7.569, 20.247], [1.59, 2.401, 24.434], [6.841, 8.948, 24.059], [10.34, -0.082, 22.673], [6.84, 2.447, 22.477], [5.155, 6.419, 20.864], [5.092, 7.653, 24.429], [5.089, 10.093, 24.484], [2.016, 8.925, 19.811], [3.338, 2.446, 22.477], [2.072, 3.458, 17.03], [3.34, 8.947, 24.059], [8.568, 1.62, 20.756], [6.837, 3.697, 24.062], [3.408, 2.452, 20.25], [5.039, 1.25, 20.906], [0.472, 5.887, 14.845], [3.34, -0.081, 22.67], [3.539, 6.246, 18.807], [8.588, 6.283, 22.96], [10.343, 7.698, 22.473], [10.424, 7.181, 18.598], [8.993, 1.7, 17.37], [10.34, 8.945, 24.06], [8.585, 6.05, 16.702], [3.341, 5.17, 22.672], [5.043, 8.814, 19.718], [9.779, 0.85, 14.496], [1.589, 6.283, 22.957], [10.25, 0.118, 19.398], [7.279, 2.774, 15.236], [5.06, 0.968, 16.347], [8.59, 7.652, 24.43], [8.589, 10.094, 24.488], [6.651, 2.326, 20.358], [4.958, 3.732, 20.512], [6.952, 9.236, 17.479], [10.341, 2.445, 22.48], [1.783, 0.095, 18.795], [8.372, -0.04, 18.326], [0.157, 1.039, 16.277], [0.99, 2.014, 18.215], [5.091, 1.034, 22.959], [3.341, 7.696, 22.475], [1.589, 4.843, 24.485], [5.089, 4.843, 24.486], [5.11, 4.957, 18.91], [1.59, 1.033, 22.961], [8.591, 2.402, 24.434], [8.107, 9.159, 19.916], [6.496, 6.568, 18.646], [8.586, 4.843, 24.488], [6.838, 5.169, 22.672], [1.527, 6.559, 20.83], [6.843, 7.698, 22.474], [1.589, 7.652, 24.428], [6.842, -0.079, 22.671], [1.591, 10.092, 24.487], [0.693, 5.295, 19.422], [10.339, 3.697, 24.063], [6.661, 0.992, 18.793], [6.93, 3.757, 18.973], [8.584, 6.704, 20.845], [8.592, 1.034, 22.962], [10.337, 5.169, 22.674], [4.5, 8.696, 16.83], [1.645, 3.703, 20.235], [5.231, 7.435, 14.072], [1.294, 4.717, 10.999], [10.23, 8.42, 20.404], [8.302, 3.921, 17.218], [3.208, 4.377, 15.686], [10.242, 7.51, 16.387], [8.022, 8.006, 15.185], [7.738, 1.027, 13.993], [1.088, 5.111, 17.538], [3.7, 3.444, 18.27], [1.686, 1.192, 20.778], [5.856, 4.83, 16.771], [1.426, 3.925, 13.484], [3.22, 10.118, 15.281], [3.012, 6.112, 14.108], [2.042, 1.808, 15.801], [4.996, 3.08, 15.424], [-0.079, 3.411, 15.733], [6.23, 7.28, 16.503], [3.607, 0.835, 18.83]]}, "run_times": ["melt and quench of 2 cells with the learned potential PET-MAD, 64 runs (166 atoms): 2,112 to 5,669 s each on 4 vCPUs (AMD EPYC, Intel Xeon).", "r²SCAN relaxation, 128 runs (166 atoms): 172 to 1,540 s each on 16 vCPUs (AMD EPYC, Intel Xeon).", "HSE06 single point, 4 runs (166 atoms): 456 to 964 s each on 16 vCPUs (AMD EPYC, Intel Xeon)."]}